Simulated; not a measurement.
{"formula": "Ba5In4Te4S7", "space_group": "Imm2", "property": "relaxed structure and ground state", "method": {"name": "HSEsol", "program": "dft", "in_general": "The crystal is relaxed with density functional theory in a plane-wave PAW code, using HSEsol, a hybrid of PBEsol with a quarter of exact exchange at short range, with spin. DFT starts from a learned potential's guess (PET-MAD or PET-OMat) where that lies near the starting structure, and from the starting structure too where the guess goes far. A few collinear magnetic orders are tried wherever a moment survives, and the relaxation keeps the starting symmetry unless such an order lowers it. All this is at 0 K, for perfectly ordered crystals, without zero-point energy, spin–orbit coupling, a Hubbard U or long-range dispersion forces. Here r²SCAN relaxes each crystal first and searches its magnetic orders. HSEsol then relaxes it again on a coarser k-mesh, and its energy is corrected to the usual mesh by the change that r²SCAN shows between the two. In HSE06, where we tested it, that leaves an error of about 2 meV per atom in an insulator, and up to 20 in a metal. Where both functionals give a crystal no moments and a gap of over 0.15 eV, and r²SCAN shows that the coarser mesh displaces its structure, that is corrected in the same way.", "caveats": ["Spin–orbit coupling, which is left out, may narrow this gap. In our tests on 257 tellurides, pooled over methods from PBE and r²SCAN to hybrids and G₀W₀, it took 0.2 eV off the gap in the median, and up to 0.6.", "HSEsol keeps HSE06's screening length, which HSE06's authors chose partly by its agreement with 13 solids' measured band gaps, and this crystal may have been among them."]}, "structure": {"cell": {"a": 4.353, "b": 38.822, "c": 7.316}, "sites": [["Ba", "2a", 0, 0, 0], ["Ba", "4d", 0, 0.1135, 0.1487], ["Ba", "4d", 0, 0.1841, 0.6479], ["In", "4d", 0, 0.302, 0.6248], ["In", "4d", 0, 0.4458, 0.0083], ["Te", "4d", 0, 0.0896, 0.6485], ["Te", "4d", 0, 0.2406, 0.0553], ["S", "2b", 0, 0.5, 0.1828], ["S", "4d", 0, 0.3415, 0.8795], ["S", "4d", 0, 0.3478, 0.3947], ["S", "4d", 0, 0.4477, 0.6742]], "relaxed_in": "HSEsol", "starting_structure": "a measured one from the Crystallography Open Database", "before_relaxation": {"space_group": "Imm2", "cell": {"a": 4.376, "b": 39.11, "c": 7.345}, "sites": [["Ba", "2a", 0, 0, 0], ["Ba", "4d", 0, 0.1141, 0.1521], ["Ba", "4d", 0, 0.1851, 0.652], ["In", "4d", 0, 0.3017, 0.6329], ["In", "4d", 0, 0.4457, 0.0138], ["Te", "4d", 0, 0.0891, 0.6554], ["Te", "4d", 0, 0.2405, 0.0737], ["S", "2b", 0, 0.5, 0.1836], ["S", "4d", 0, 0.3414, 0.8857], ["S", "4d", 0, 0.3464, 0.3995], ["S", "4d", 0, 0.4477, 0.6741]]}}, "values": {"volume_Å3_per_atom": 30.91, "density_g_per_cm3": 5.05, "formation_energy_eV_per_atom": -1.499, "band_gap_eV": 2.05, "least_direct_gap_eV": 2.05, "magnetic_order": "none"}, "measured": ["Measured at an unlisted temperature: a = 4.376 Å, b = 39.110 Å and c = 7.345 Å (Tan et al., Dalton Transactions, 2015; COD 7034476). The relaxed volume is 1.6% smaller. In the measured cell, the relaxed fractional coordinates put every atom within 0.10 Å of its measured place."], "notes_on_the_results": {"notes": ["Relaxed Ba₅In₄Te₄S₇: space group Imm2, 20 atoms in the primitive cell, 30.91 Å³ per atom, 5.05 g/cm³", "Neighbours: Ba1 has 6 S (2 at 3.18 and 4 at 3.24 Å) and 2 Te at 4.33 Å. Ba2 has 6 S (4 at 3.23 and 2 at 3.26 Å) and 2 Te at 3.77 Å. Ba3 has 4 S (2 at 3.09 and 2 at 3.10 Å) and 4 Te (1 at 3.67, 1 at 3.70 and 2 at 3.71 Å). In1 has 2 S at 2.42 and 2.45 Å (94° apart) and 2 Te at 2.78 Å [InS₂Te₂, with angles of 94, 103, 108 and 121°]. In2 has 2 S at 2.45 and 2.46 Å (120° apart) and 2 Te at 2.77 Å [InS₂Te₂ tetrahedron, angles 103 to 120°]. Te1 has 2 In at 2.77 Å (103° apart) and 4 Ba (1 at 3.67, 2 at 3.77 and 1 at 4.33 Å). Te2 has 2 In at 2.78 Å (103° apart) and 3 Ba (1 at 3.70 and 2 at 3.71 Å). S1 has 2 In at 2.46 Å (117° apart) and 2 Ba at 3.18 Å. S2, S3 and S4 have 1 In at 2.42 to 2.45 Å and 4 Ba at 3.09 to 3.26 Å. The shortest Ba–In distance is 3.94 Å.", "Formation energy: −1.499 eV per atom, from bcc Ba (space group Im-3m), tetragonal In (space group I4/mmm), trigonal Te (space group P3_121) and orthorhombic S₈ (space group Fddd).", "Magnetism: no moments.", "r²SCAN had relaxed the crystal to 32.35 Å³ per atom.", "Band gap (HSEsol): 2.05 eV, direct, at Γ. The valence bands are as high at the zone-boundary point k = (0, 1, 0), to within 0.01 eV. Spin–orbit coupling, which is left out, may narrow this gap. In our tests on 257 tellurides, pooled over methods from PBE and r²SCAN to hybrids and G₀W₀, it took 0.2 eV off the gap in the median, and up to 0.6. On this structure r²SCAN's gap is 1.78 eV, and direct. Here k is in the reciprocal axes of the conventional cell."]}, "run_times": {"this_calculation": ["r²SCAN single point, 2 runs (20 atoms, 15 k-points): 16 s and 45 s (spin-polarised) on 4 vCPUs.", "r²SCAN single point, 2 runs (20 atoms, 80 k-points): 12 to 30 s each on 16 vCPUs (AMD EPYC).", "r²SCAN relaxation (20 atoms, 15 k-points, 7 steps): 21 s on 16 vCPUs (Intel Xeon).", "HSEsol relaxation (20 atoms, 15 k-points, 5 steps): 4.9 min on 32 vCPUs (AMD EPYC).", "r²SCAN single point with band energies (20 atoms, 36 k-points, bands at 38 k-points): 18 s on 16 vCPUs (AMD EPYC).", "r²SCAN single point with band energies (20 atoms, 36 k-points, bands at 8 k-points): 31 s on 4 vCPUs (Intel Xeon).", "HSEsol single point with band energies (20 atoms, 36 k-points, bands at 2 k-points): 3.4 min on 32 vCPUs (AMD EPYC).", "Together these used 4.9 vCPU-hours."]}}